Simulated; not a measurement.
{"formula": "TlNdS2", "space_group": "R-3m", "property": "Seebeck coefficient against doping and temperature", "of": {"carriers": "holes"}, "method": {"name": "Boltzmann equation at a constant relaxation time, on r²SCAN's bands with spin–orbit coupling and without rVV10", "program": "VASP 6.6.1 and BoltzTraP2 26.3.1", "known_error": "In our only tests with gaps over 1 eV in r²SCAN, on three oxides and TiCoSb, whose gaps reach 2.2 eV, it fell short of all 14 measured coefficients, typically by a third."}, "notes": ["The bands are VASP's, with its own PAW files, since our DFT code can't give spin–orbit coupling with the PAW files that we made to hold 4f in the core. So their gap without the coupling can differ from the ground state's.", "BoltzTraP2 interpolated the bands from 414 k-points that symmetry leaves distinct, and misses further points near the edges by about 1 meV.", "Each mass is that of one parabolic band with as many holes and the same conductivity or Seebeck coefficient.", "The values without an axis are for grains of all orientations side by side.", "While one sign of carrier conducts, the coefficient depends on how the relaxation time changes with energy, and not on its length. The second set of values has scattering in proportion to the density of states, which in doped crystals missed measurements by more, nearly always falling short, and sometimes had the wrong sign.", "Doping only moves the Fermi level in the static crystal's bands, which is crude at 10²¹ per cm³. Phonon drag and polarons are left out, and whether the crystal can be so doped or so heated isn't calculated.", "The remaining notes are on the crystal's structure and ground state.", "Nd is calculated as trivalent, with its 4f electrons held in the core, so their moment and levels are left out. Its PAW file is pslibrary's, regenerated with an added f projector that was set by agreement with VASP.", "The gap in r²SCAN+rVV10 is typically 20 to 30% too narrow, by our tests.", "The ground state's values with spin–orbit coupling are our DFT code's without it, plus the changes that VASP finds in r²SCAN, since our DFT code can't add it with our PAW files that hold 4f electrons in the core."], "caution": "Some of these results are doubtful; see the notes after them.", "structure": {"cell": {"a": 4.145, "c": 22.288}, "sites": [["Tl", "3a", 0, 0, 0], ["Nd", "3b", 0, 0, 0.5], ["S", "6c", 0, 0, 0.2358]], "relaxed_in": "r²SCAN+rVV10", "starting_structure": "a calculated one from the Materials Project"}, "values": {"net_doping_per_cm3": [1e+18, 1e+19, 1e+20, 1e+21], "seebeck_coefficient_microvolt_per_K": {"300 K": [365, 179, 55, null], "600 K": [459, 266, 106, null], "900 K": [520, 324, 151, null]}, "seebeck_coefficient_with_scattering_by_density_of_states_microvolt_per_K": {"300 K": [312, 134, 26, null], "600 K": [402, 210, 58, null], "900 K": [454, 260, 89, null]}, "seebeck_coefficient_by_axis_microvolt_per_K": {"a": {"300 K": [367, 181, 57, null], "600 K": [462, 269, 110, null], "900 K": [525, 330, 158, null]}, "c": {"300 K": [364, 178, 53, null], "600 K": [456, 263, 102, null], "900 K": [514, 318, 144, null]}}, "conductivity_over_relaxation_time_1e18_per_ohm_m_s": {"300 K": [0.078, 0.76, 6.6, null], "600 K": [0.072, 0.71, 6.3, null], "900 K": [0.066, 0.66, 6.0, null]}, "conductivity_over_relaxation_time_by_axis_1e18_per_ohm_m_s": {"a": {"300 K": [0.056, 0.55, 4.9, null], "600 K": [0.053, 0.52, 4.8, null], "900 K": [0.05, 0.49, 4.6, null]}, "c": {"300 K": [0.12, 1.2, 9.9, null], "600 K": [0.11, 1.1, 9.4, null], "900 K": [0.1, 0.98, 8.8, null]}}, "fermi_level_below_the_valence_band_top_eV": {"300 K": [-0.04, 0.03, 0.19, null], "600 K": [-0.15, -0.02, 0.17, null], "900 K": [-0.27, -0.09, 0.15, null]}, "conductivity_mass_in_electron_masses": {"300 K": [0.36, 0.37, 0.43, null], "600 K": [0.39, 0.4, 0.45, null], "900 K": [0.43, 0.43, 0.47, null]}, "seebeck_mass_in_electron_masses": {"300 K": [0.37, 0.37, 0.4, null], "600 K": [0.38, 0.39, 0.42, null], "900 K": [0.41, 0.41, 0.44, null]}, "highest_power_factor_over_relaxation_time_1e10_W_per_m_K2_s": {"300 K": 2.6, "600 K": 7.3, "900 K": 21}, "doping_at_that_power_factor_per_cm3": {"300 K": 2e+19, "600 K": 6e+20, "900 K": 7e+20}, "seebeck_coefficient_at_that_power_factor_microvolt_per_K": {"300 K": 137, "600 K": 51, "900 K": 83}, "with_a_coefficient_of_at_least_100_microvolt_per_K": {"highest_power_factor_over_relaxation_time_1e10_W_per_m_K2_s": {"600 K": 7.2, "900 K": 15}, "doping_at_that_power_factor_per_cm3": {"600 K": 7e+19, "900 K": 3e+20}, "seebeck_coefficient_at_that_power_factor_microvolt_per_K": {"600 K": 130, "900 K": 100}}, "gap_of_these_bands_eV": 1.79}, "ground_state": {"method": "r²SCAN+rVV10", "program": "our DFT code", "energy_above_hull_meV_per_atom": 0, "magnetic_order_without_4f_moments": "none"}, "notes_on_the_results": {"notes": ["The bands have a gap of 1.79 eV, against a gap of 1.80 eV without spin–orbit coupling. The 4f electrons of Nd are held in the core. That leaves out their moments, which would scatter the carriers, and their levels, which may lie in the gap and trap them.", "Within 0.3 eV of their top, the valence bands have maxima at the zone-boundary point k = (0, 0, 1.5) (one valley). Here k is in the reciprocal axes of the conventional cell. Valleys with a barrier of under 15 meV between them count as one.", "A null Seebeck coefficient at one doping is where the Fermi level would lie over 0.5 eV beyond the gap, which wasn't calculated.", "The highest power factor is sought among the dopings of 10¹⁷ to 10²¹ per cm³ that give the coefficient the carriers' own sign, and leave the Fermi level within 0.5 eV of the gap. At 600 and 900 K it is still rising at one of those limits. At 600 and 900 K its coefficient is under 100 μV/K in size, so the carriers' own conduction of heat would leave a poor thermoelectric."]}, "run_times": {"this_property": ["VASP, r²SCAN single point, 2 runs (4 atoms): 16 s (49 k-points, light settings) and 38 s (196 k-points) on 4 vCPUs (AMD EPYC).", "VASP, r²SCAN single point with band energies (4 atoms, 100 k-points, bands at 111 k-points): 2.5 min on 4 vCPUs (AMD EPYC).", "VASP, r²SCAN+SOC single point with band energies, 3 runs (4 atoms, 100 k-points): from 2.6 min (bands at 48 k-points) to 10 min (bands at 239 k-points) on 16 vCPUs, summing to 22 min.", "BoltzTraP2, band interpolation and Boltzmann transport (4 atoms, 5 bands, 414 irreducible k-points): 7 s on 4 vCPUs (AMD EPYC).", "BoltzTraP2, band interpolation and search for valleys (4 atoms, 5 bands, 414 irreducible k-points): 5 s on 4 vCPUs (AMD EPYC).", "Together these used 6.1 vCPU-hours."]}}